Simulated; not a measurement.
{"formula": "C12H10CuN6O3", "space_group": "P-1", "property": "electric field gradients and quadrupole couplings", "method": {"name": "r²SCAN+rVV10", "program": "dft", "known_error": "In our tests on 74 crystals, none a known magnet or with a U, 83 quadrupole couplings lay typically 10% from the measured ones, but small ones can be far off, and in four salts with nearly degenerate d orbitals Fe's Mössbauer splittings were mostly 1.6 to 3 times too large."}, "notes": ["The gradients are for atoms at rest. Vzz is the tensor's principal value of largest size. A coupling is the size of eQVzz/h, for the isotope's tabulated quadrupole moment Q (Stone, IAEA, INDC(NDS)-0833, 2021). A site's number counts its element's sites in the structure's order.", "The gradients are those of the magnetic state, whose order, uneven filling of the orbitals or slight distortion can give a site a gradient or an asymmetry that the structure's symmetry forbids. Where it makes a site's atoms differ, the largest is given. An NQR line leaves out the hyperfine field of that order, which would split it.", "Our tests had no ²H, and no ¹⁴N in a molecule. Where water or a CH₃, NH₃ or NH₄ group turns, a measured coupling is an average, and can be far smaller.", "The remaining notes are on the crystal's structure and ground state.", "r²SCAN makes azides too stable beside N₂. So an azide can seem stable though the real one would release energy by giving off N₂.", "r²SCAN binds monovalent Cu in oxides too weakly against divalent Cu and the metal, by about 0.1 eV for each Cu atom in our test against measurement. So it makes Cu₂O unstable against CuO and Cu, though the real one is stable.", "Without a U, the gap in r²SCAN+rVV10 of a compound with moments on an open d shell can be several times too narrow.", "r²SCAN+rVV10 can choose the wrong magnetic order, or give one to a crystal that really has none."], "caution": "Some of these results are doubtful; see the notes after them.", "values": {"sites": {"Cu": {"Vzz_1e21_V_per_m2": -8.59, "asymmetry": 0.31, "Vzz_axis": "at 84° to its shortest bond (to N)", "isotope": "63Cu", "quadrupole_coupling_size_MHz": 45.7, "highest_NQR_line_MHz": 23.2}, "C1": {"Vzz_1e21_V_per_m2": 3.51, "asymmetry": 0.38}, "C2": {"Vzz_1e21_V_per_m2": 3.07, "asymmetry": 0.9}, "C3": {"Vzz_1e21_V_per_m2": 2.37, "asymmetry": 0.95}, "C4": {"Vzz_1e21_V_per_m2": 3.25, "asymmetry": 0.12}, "C5": {"Vzz_1e21_V_per_m2": 3.54, "asymmetry": 0.13}, "C6": {"Vzz_1e21_V_per_m2": 3.4, "asymmetry": 0.3}, "C7": {"Vzz_1e21_V_per_m2": -2.34, "asymmetry": 0.99}, "C8": {"Vzz_1e21_V_per_m2": 3.9, "asymmetry": 0.05}, "C9": {"Vzz_1e21_V_per_m2": 4.15, "asymmetry": 0.1}, "C10": {"Vzz_1e21_V_per_m2": 3.46, "asymmetry": 0.15}, "C11": {"Vzz_1e21_V_per_m2": 3.19, "asymmetry": 0.86}, "C12": {"Vzz_1e21_V_per_m2": 3.28, "asymmetry": 0.09}, "O1": {"Vzz_1e21_V_per_m2": -15.3, "asymmetry": 0.1, "isotope": "17O", "quadrupole_coupling_size_MHz": 9.49, "highest_NQR_line_MHz": 2.84}, "O2": {"Vzz_1e21_V_per_m2": -15.4, "asymmetry": 0.16, "isotope": "17O", "quadrupole_coupling_size_MHz": 9.52, "highest_NQR_line_MHz": 2.84}, "O3": {"Vzz_1e21_V_per_m2": -13.0, "asymmetry": 0.88, "isotope": "17O", "quadrupole_coupling_size_MHz": 8.06, "highest_NQR_line_MHz": 2.18}, "N1": {"Vzz_1e21_V_per_m2": 4.95, "asymmetry": 0.45, "isotope": "14N", "quadrupole_coupling_size_MHz": 2.45, "highest_NQR_line_MHz": 2.11}, "N2": {"Vzz_1e21_V_per_m2": -5.95, "asymmetry": 0.13, "isotope": "14N", "quadrupole_coupling_size_MHz": 2.94, "highest_NQR_line_MHz": 2.3}, "N3": {"Vzz_1e21_V_per_m2": -6.08, "asymmetry": 0.14, "isotope": "14N", "quadrupole_coupling_size_MHz": 3.0, "highest_NQR_line_MHz": 2.36}, "N4": {"Vzz_1e21_V_per_m2": -1.04, "asymmetry": 0.6, "isotope": "14N", "quadrupole_coupling_size_MHz": 0.515, "highest_NQR_line_MHz": 0.464}, "N5": {"Vzz_1e21_V_per_m2": -2.26, "asymmetry": 0.53, "isotope": "14N", "quadrupole_coupling_size_MHz": 1.12, "highest_NQR_line_MHz": 0.987}, "N6": {"Vzz_1e21_V_per_m2": 5.91, "asymmetry": 0.27, "isotope": "14N", "quadrupole_coupling_size_MHz": 2.92, "highest_NQR_line_MHz": 2.38}, "H1": {"Vzz_1e21_V_per_m2": 2.79, "asymmetry": 0.09, "isotope": "2H", "quadrupole_coupling_size_MHz": 0.193, "highest_NQR_line_MHz": 0.149}, "H2": {"Vzz_1e21_V_per_m2": 2.89, "asymmetry": 0.04, "isotope": "2H", "quadrupole_coupling_size_MHz": 0.2, "highest_NQR_line_MHz": 0.152}, "H3": {"Vzz_1e21_V_per_m2": 2.75, "asymmetry": 0.06, "isotope": "2H", "quadrupole_coupling_size_MHz": 0.19, "highest_NQR_line_MHz": 0.145}, "H4": {"Vzz_1e21_V_per_m2": 3.66, "asymmetry": 0.1, "isotope": "2H", "quadrupole_coupling_size_MHz": 0.253, "highest_NQR_line_MHz": 0.196}, "H5": {"Vzz_1e21_V_per_m2": 2.81, "asymmetry": 0.03, "isotope": "2H", "quadrupole_coupling_size_MHz": 0.194, "highest_NQR_line_MHz": 0.147}, "H6": {"Vzz_1e21_V_per_m2": 2.81, "asymmetry": 0.06, "isotope": "2H", "quadrupole_coupling_size_MHz": 0.194, "highest_NQR_line_MHz": 0.149}, "H7": {"Vzz_1e21_V_per_m2": 2.88, "asymmetry": 0.04, "isotope": "2H", "quadrupole_coupling_size_MHz": 0.199, "highest_NQR_line_MHz": 0.151}, "H8": {"Vzz_1e21_V_per_m2": 2.77, "asymmetry": 0.06, "isotope": "2H", "quadrupole_coupling_size_MHz": 0.192, "highest_NQR_line_MHz": 0.147}, "H9": {"Vzz_1e21_V_per_m2": 3.81, "asymmetry": 0.1, "isotope": "2H", "quadrupole_coupling_size_MHz": 0.264, "highest_NQR_line_MHz": 0.204}, "H10": {"Vzz_1e21_V_per_m2": 2.9, "asymmetry": 0.06, "isotope": "2H", "quadrupole_coupling_size_MHz": 0.201, "highest_NQR_line_MHz": 0.153}}}, "structure": {"cell": {"a": 7.272, "b": 8.705, "c": 10.481, "alpha": 77.73, "beta": 84.52, "gamma": 69.17}, "sites": [["Cu", "2i", 0.0967, 0.2682, 0.1407], ["C", "2i", 0.0393, 0.7782, 0.0901], ["C", "2i", 0.0742, 0.773, 0.5873], ["C", "2i", 0.1247, 0.2889, 0.8671], ["C", "2i", 0.1916, 0.3108, 0.7385], ["C", "2i", 0.2071, 0.8119, 0.4934], ["C", "2i", 0.2103, 0.8505, 0.8894], ["C", "2i", 0.212, 0.8417, 0.7476], ["C", "2i", 0.3468, 0.8676, 0.5303], ["C", "2i", 0.3442, 0.3742, 0.7079], ["C", "2i", 0.349, 0.8837, 0.6593], ["C", "2i", 0.3493, 0.3881, 0.9325], ["C", "2i", 0.4243, 0.4132, 0.8063], ["O", "2i", 0.1222, 0.8161, 0.1691], ["O", "2i", 0.3216, 0.9069, 0.9303], ["O", "2i", 0.342, 0.0135, 0.1853], ["N", "2i", 0.0753, 0.7897, 0.9588], ["N", "2i", 0.0768, 0.787, 0.7115], ["N", "2i", 0.2036, 0.327, 0.9617], ["N", "2i", 0.2289, 0.4161, 0.317], ["N", "2i", 0.2275, 0.4529, 0.4171], ["N", "2i", 0.2379, 0.3828, 0.2116], ["H", "2i", 0.0352, 0.2728, 0.4377], ["H", "2i", 0.1221, 0.2813, 0.6647], ["H", "2i", 0.1999, 0.7977, 0.3939], ["H", "2i", 0.2986, 0.9374, 0.1498], ["H", "2i", 0.3972, 0.3946, 0.608], ["H", "2i", 0.4044, 0.4157, 1.0142], ["H", "2i", 0.4528, 0.8972, 0.4587], ["H", "2i", 0.4563, 0.9245, 0.6937], ["H", "2i", 0.4572, 0.0245, 0.1344], ["H", "2i", 0.456, 0.5386, 0.2127]], "relaxed_in": "r²SCAN+rVV10", "starting_structure": "a measured one from the Crystallography Open Database"}, "ground_state": {"method": "r²SCAN+rVV10", "program": "dft", "energy_above_hull_meV_per_atom": 255, "magnetic_order": "antiferromagnetic", "kind_of_order_is_decided_in_this_method": false}, "notes_on_the_results": {"notes": ["By Löwdin's projections, Cu's d orbitals hold 9.33 electrons, and dxy + dx²−y² − (dxz + dyz)/2 − dz² is −0.52, with z along the axis of Vzz. These counts move charge from anions to cations, so they compare only between sites with like neighbours, and to about 0.03 electron. A positive imbalance makes Vzz more positive, but uneven p orbitals, which aren't counted, often outweigh it.", "Where the asymmetry is near 1, Vzz's sign and axis say little.", "The remaining notes are on the crystal's structure and ground state.", "Its volume ends 6% smaller than in the measured structure from which it began. The calculation leaves out thermal and zero-point expansion.", "The magnetic order is undecided, since the lowest states are too close to rank with confidence."]}, "run_times": {"this_property": ["r²SCAN+rVV10 single point with electric field gradients (64 atoms, 60 k-points, spin-polarised): 2.7 min on 16 vCPUs (AMD EPYC).", "r²SCAN+rVV10 single point (64 atoms, 60 k-points, spin-polarised): 3.4 min on 16 vCPUs (AMD EPYC).", "Together these used 97 vCPU-minutes."]}}